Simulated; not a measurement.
{"formula": "Pd3PtCu4", "space_group": "P4/mmm", "property": "Bader charges", "method": {"name": "r²SCAN, with Bader's analysis of the density", "program": "our DFT code", "known_error": "In our tests on over 100 crystals, our DFT code's and VASP's mean charges of an element differed by 0.01 e in the median, and by about 0.3 e at most, in perchlorates, where our DFT code's match a calculation with all the electrons."}, "notes": ["Sites are numbered by element in the order of the structure's list, and are given only where an element's atoms differ by 0.05 e or more.", "A Bader charge is not an oxidation state: in a salt it's usually smaller, and in an alloy it also counts how the atoms share the space.", "Our own script averages the atoms' charges, and gives any maximum of the density on a bond between two like atoms of a non-metal or metalloid to those atoms.", "Electrons between the atoms, as in an electride, count as an atom's unless the density has a maximum there.", "The values leave out spin–orbit coupling."], "values": {"mean_charges_e": {"Pd": -0.25, "Pt": -0.42, "Cu": 0.3}, "charges_of_unlike_sites_e": {"Cu1": 0.26, "Cu2": 0.33}, "mean_basin_volumes_Å3": {"Pd": 15.5, "Pt": 17.0, "Cu": 10.7}}, "structure": {"cell": {"a": 2.789, "c": 13.69}, "sites": [["Pd", "1a", 0, 0, 0], ["Pd", "2g", 0, 0, 0.2485], ["Pt", "1b", 0, 0, 0.5], ["Cu", "2h", 0.5, 0.5, 0.1243], ["Cu", "2h", 0.5, 0.5, 0.374]], "relaxed_in": "r²SCAN", "starting_structure": "a calculated one from the Alexandria database"}, "ground_state": {"method": "r²SCAN", "program": "our DFT code", "energy_above_hull_meV_per_atom": 16, "magnetic_order": "none"}, "run_times": {"this_property": ["Our DFT code, r²SCAN single point with Bader charges (8 atoms, 800 k-points): 34 s on 4 vCPUs (AMD EPYC)."]}}